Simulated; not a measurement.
{"formula": "Ta2VFe5B2", "space_group": "P4/mbm", "property": "electric field gradients and quadrupole couplings", "method": {"name": "r²SCAN", "program": "dft", "known_error": "In our tests on 74 crystals, none a known magnet or with a U, 83 quadrupole couplings lay typically 10% from the measured ones, but small ones can be far off, and in four salts with nearly degenerate d orbitals Fe's Mössbauer splittings were mostly 1.6 to 3 times too large."}, "notes": ["The gradients are for atoms at rest. Vzz is the tensor's principal value of largest size. A coupling is the size of eQVzz/h, for the isotope's tabulated quadrupole moment Q (Stone, IAEA, INDC(NDS)-0833, 2021). A site's number counts its element's sites in the structure's order.", "Spin–orbit coupling is left out, which can move the gradients at and beside Ta. In our tests it moved some heavy elements' by next to nothing, and Bi's in Bi₂Se₃ by over half.", "The remaining notes are on the crystal's structure and ground state.", "r²SCAN puts the magnetic metals Cr, Fe and Co too low in energy beside many of their compounds, so one that has been made can seem unstable, most of all where that element is among its competing phases.", "r²SCAN can give a metal moments that are too large, or that the real one lacks, and can choose the wrong order."], "caution": "Some of these results are doubtful; see the notes after them.", "values": {"sites": {"Ta": {"Vzz_1e21_V_per_m2": 10.3, "asymmetry": 0.18, "isotope": "181Ta", "quadrupole_coupling_size_MHz": 790, "highest_NQR_line_MHz": 169}, "V": {"Vzz_1e21_V_per_m2": -0.96, "asymmetry": 0.0, "isotope": "51V", "quadrupole_coupling_size_MHz": 1.21, "highest_NQR_line_MHz": 0.259}, "Fe1": {"Vzz_1e21_V_per_m2": 3.59, "asymmetry": 0.28}, "Fe2": {"Vzz_1e21_V_per_m2": -2.45, "asymmetry": 0.58}, "B": {"Vzz_1e21_V_per_m2": -0.23, "asymmetry": 0.62, "Vzz_axis": "along c", "isotope": "11B", "quadrupole_coupling_size_MHz": 0.228, "highest_NQR_line_MHz": 0.121}}}, "structure": {"cell": {"a": 8.569, "c": 2.965}, "sites": [["Ta", "4g", 0.1761, 0.6761, 0], ["V", "2a", 0, 0, 0], ["Fe", "2c", 0, 0.5, 0.5], ["Fe", "8j", 0.068, 0.2164, 0.5], ["B", "4g", 0.38, 0.88, 0]], "relaxed_in": "r²SCAN", "starting_structure": "a calculated one from the Alexandria database"}, "ground_state": {"method": "r²SCAN", "program": "dft", "energy_above_hull_meV_per_atom": 136, "magnetic_order": "ferrimagnetic", "kind_of_order_is_decided_in_this_method": false}, "notes_on_the_results": {"notes": ["By Löwdin's projections, B's p orbital along the axis of Vzz holds 0.95 electrons, and the two across it 0.97 each on average. These counts move charge from anions to cations, so they compare only between sites with like neighbours, and to about 0.03 electron. In our tests an imbalance of under 0.2 electron followed the gradient poorly.", "At Ta, V, Fe1 and Fe2, a coarser mesh of k-points may change the gradient by up to a quarter, or by 0.04 × 10²¹ V/m² where it is small.", "The gradients are those of the magnetic state, whose order, uneven filling of the orbitals or slight distortion can give a site a gradient or an asymmetry that the structure's symmetry forbids. Where it makes a site's atoms differ, the largest is given. Vzz runs from −0.96 to −0.86 at V and from −2.45 to −2.32 at Fe2. An NQR line leaves out the hyperfine field of that order, which would split it.", "The remaining notes are on the crystal's structure and ground state.", "The magnetic order is undecided, since the lowest states are too close to rank with confidence."]}, "run_times": {"this_property": ["r²SCAN single point with electric field gradients, 2 runs (20 atoms, spin-polarised): 1.7 min (384 k-points) and 2.1 min (864 k-points) on 16 vCPUs (AMD EPYC).", "r²SCAN single point (20 atoms, 384 k-points, spin-polarised): 77 s on 16 vCPUs (AMD EPYC).", "Together these used 82 vCPU-minutes."]}}